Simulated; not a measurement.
{"formula": "MoMn2P", "space_group": "Cmcm", "property": "altermagnetism and spin splitting", "method": {"name": "r²SCAN", "program": "dft", "known_error": "Its classing of a given order agreed with a second analysis for all 137 antiferromagnets in our tests, so it is as sure as the calculated order and structure."}, "notes": ["In the calculated order, spins are opposed in all of the Mn–Mn pairs at 2.57 Å and in none at 2.70 Å. The real crystal's pattern can be another.", "The remaining notes are on the crystal's structure and ground state.", "r²SCAN can give a metal moments that are too large, or that the real one lacks, and can choose the wrong order."], "structure": {"cell": {"a": 3.348, "b": 8.992, "c": 6.843}, "sites": [["Mo", "4c", 0, 0.0466, 0.25], ["Mn", "8f", 0, 0.3617, 0.0483], ["P", "4c", 0, 0.7654, 0.25]], "relaxed_in": "r²SCAN", "starting_structure": "a calculated one from the Alexandria database"}, "values": {"is_altermagnet": false, "largest_spin_moment_within_a_sphere_μB": 2.72, "best_other_order_less_best_altermagnet_meV_per_magnetic_atom": -45}, "ground_state": {"method": "r²SCAN", "program": "dft", "energy_above_hull_meV_per_atom": 29, "magnetic_order": "antiferromagnetic"}, "notes_on_the_results": {"notes": ["It isn't an altermagnet, since a translation takes one spin's atoms to the other's, which makes the two spins' bands the same at every k-point. Of the orders that were searched, the best altermagnet lies 45 meV per Mn higher. That compares the best order of each sort on the structure and k-points of the search's rougher runs, and so leaves out what each gains by relaxing."]}}